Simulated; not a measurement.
{"formula": "Nd6TcO12", "space_group": "R-3", "property": "refractive index and optical absorption", "method": {"name": "r²SCAN by independent particles, moved to HSE06's gap, without excitons, local fields, phonons or spin–orbit coupling", "program": "our DFT code", "known_error": "We have no test on magnets or with 4f electrons held in the core, and in our tests on 54 other crystals with direct gaps over 1.2 eV, it missed the refractive index measured below the gap by 3% on average."}, "notes": ["The onsets share the error of HSE06's gap. In our one test on a magnet of a 4d or 5d metal HSE06's gap was about 2 eV wider than the measured one, and in 44 magnetic insulators of 3d metals it missed by 0.7 eV on average.", "Coordinates of k are in the reciprocal axes of the conventional cell.", "The remaining notes are on the crystal's structure and ground state.", "Nd is calculated as trivalent, with its 4f electrons held in the core, so their moment and levels are left out. Its PAW file is pslibrary's, regenerated with an added f projector that was set by agreement with VASP.", "r²SCAN can choose the wrong magnetic order, or give one to a crystal that really has none."], "caution": "Some of these results are doubtful; see the notes after them.", "structure": {"cell": {"a": 10.127, "c": 9.722}, "sites": [["Nd", "18f", 0.0471, 0.2574, 0.6457], ["Tc", "3a", 0, 0, 0], ["O", "18f", 0.0375, 0.2263, 0.4035], ["O", "18f", 0.0408, 0.1789, 0.8932]], "relaxed_in": "r²SCAN", "starting_structure": "a calculated one from the Alexandria database"}, "values": {"refractive_index_at_long_wavelengths": 2.18, "electronic_permittivity": 4.76, "refractive_index_at_589_nm": 2.26, "refractive_index_at_589_nm_by_polarisation": {"across c": 2.28, "along c": 2.23}, "birefringence_at_long_wavelengths": 0.057, "birefringence_at_589_nm": 0.053, "abbe_number": null, "onset_of_direct_absorption_at_1_per_μm_eV": 1.69, "onset_above_band_gap_eV": 0.06, "onset_of_direct_absorption_at_10_per_μm_eV": 3.16, "direct_absorption_at_589_nm_per_μm": 0, "efficiency_of_an_ideal_solar_cell_0.5_μm_thick_by_direct_absorption_percent": 12.1}, "ground_state": {"method": "r²SCAN", "program": "our DFT code", "energy_above_hull_meV_per_atom": 0, "magnetic_order_without_4f_moments": "ferromagnetic", "kind_of_order_is_decided_in_this_method": false}, "notes_on_the_results": {"notes": ["Every transition is moved up by 1.27 eV, which makes the least direct gap 1.63 eV, as in HSE06. That is also its band gap.", "The transition across r²SCAN's least direct gap, at the zone-boundary point k = (0.5, 0, 0.5), is forbidden or nearly so: its Kane energy 2|p|²/m is under 0.01 eV. No transition at that point up to 3.0 eV higher has a mean Kane energy of 1 eV.", "The polarisations' onsets lie close together: their spread, from where one reaches 1 per μm to where all do, is 0.03 eV.", "Up to 9 eV, the mean ε₂, smoothed by 0.1 eV, has peaks of 0.46 at 1.8 eV, 3.9 at 3.9 eV, 0.94 at 5.7 eV and 4.8 at 7.7 eV.", "The mean index rises by 0.2237 from 656 to 486 nm, for an Abbe number of 5.7, which doesn't count, since the crystal absorbs at or near those wavelengths.", "Sunlight (AM1.5G) offers 24.6 mA/cm² above the band gap of 1.63 eV, of which a film 500 nm thick on a mirror, with no reflection at its front, absorbs 10.1. With only the radiative loss of a perfect absorber with that gap, a film's efficiency would be 12.1%. That is as uncertain as the absorption near the edge.", "The shift exceeds the gap that it corrects, so the strength of the absorption near the edge is uncertain. Where that absorption is strong, the index is uncertain too, even at long wavelengths. In a magnet one shift for all transitions is crude, and those within an ion's own shell, which colour many such crystals, are missing. The 4f electrons of Nd are held in the core, so every transition from or to them is missing, and the real crystal can absorb light below these onsets.", "HSE06 can hold up moments and open a false gap in a compound of a 4d or 5d metal that is really a metal, as many ruthenates and molybdates are.", "The remaining notes are on the crystal's structure and ground state.", "The magnetic order is undecided, since the lowest states are too close to rank with confidence.", "Without a U, the gap in r²SCAN of a compound with moments on an open d shell can be several times too narrow."]}, "run_times": {"this_property": ["Our DFT code, HSE06 single point with band energies (19 atoms, 3×3×3 k-mesh, bands at 5 k-points, spin-polarised): 10 min on 16 vCPUs (Intel Xeon).", "Our DFT code, r²SCAN single point with independent-particle optics, 2 runs (19 atoms, 160 k-points, spin-polarised): 38 s (1 k-point for the optics, 58 empty bands) and 5.3 min (96 empty bands, k·p interpolation between the k-points) on 16 vCPUs (Intel Xeon).", "Together these used 4.4 vCPU-hours."]}}